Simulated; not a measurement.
{"formula": "Ca5As2OS", "space_group": "Cmc2_1", "property": "spin–orbit splittings at the band edges", "method": {"name": "r²SCAN with spin–orbit coupling", "program": "dft", "known_error": "In our tests on 11 semiconductors with no atom heavier than tellurium, r²SCAN's split-off energies were typically 5% under the measured ones (in Carrier and Wei, arXiv:cond-mat/0403409), while its gaps are usually too narrow, and its spin splittings have had only one test against measurement (Sakano et al., arXiv:1205.3005)."}, "notes": ["The bands, and so the gap, were made self-consistent with spin–orbit coupling, with no atom moved.", "Coordinates of k are in the reciprocal axes of the conventional cell.", "The remaining notes are on the crystal's structure and ground state.", "The gap in r²SCAN is typically 20 to 30% too narrow, by our tests."], "structure": {"cell": {"a": 4.186, "b": 16.77, "c": 11.892}, "sites": [["Ca", "4a", 0, 0.0084, 0], ["Ca", "4a", 0, 0.1337, 0.2242], ["Ca", "4a", 0, 0.1705, 0.5872], ["Ca", "4a", 0, 0.212, 0.8955], ["Ca", "4a", 0, 0.4635, 0.2417], ["As", "4a", 0, 0.3663, 0.535], ["As", "4a", 0, 0.3915, 0.9102], ["O", "4a", 0, 0.0368, 0.6744], ["S", "4a", 0, 0.2969, 0.2338]], "relaxed_in": "r²SCAN", "starting_structure": "a calculated one from the Alexandria database"}, "values": {"r²SCAN_gap_without_the_coupling_eV": 1.51, "r²SCAN_gap_with_the_coupling_eV": 1.5, "valence_top_at": "zone-boundary point k = (0, 1, 0)", "conduction_bottom_at": "zone-boundary point k = (0, 1, 0)", "valence_spin_splitting_meV": 1, "valence_spin_splitting_coefficient_α_eV_Å": 0.08, "conduction_spin_splitting_meV": 0, "conduction_spin_splitting_coefficient_α_eV_Å": "under 0.05"}, "ground_state": {"method": "r²SCAN", "program": "dft", "energy_above_hull_meV_per_atom": 93, "magnetic_order": "none"}, "notes_on_the_results": {"notes": ["Without the coupling, neither edge is a threefold level that lies clear of the other bands, so no split-off energy is given.", "Spins at the valence edge: the band's two branches lie within 1 meV of each other. Near the zone-boundary point k = (0, 1, 0) they part by 2αk, with a linear coefficient α of 0.08 eV Å along [1 0 0] and next to nothing across it. The spins keep mostly to one axis, along [0 1 0]. Their component along it makes up 98% of their squared length, with each direction of k weighted by its splitting squared. Rashba's pattern makes up 64% of the spins' squared length, with the same weights.", "Spins at the conduction edge: the band's two branches lie within 1 meV of each other. Near the zone-boundary point k = (0, 1, 0) they have no splitting that is linear in k, or one with a coefficient under 0.05 eV Å. The fit gives about 0.009, which is too small to be resolved here."]}, "run_times": {"this_property": ["r²SCAN+SOC single point with band energies (18 atoms, 24 k-points, with a search for the band edges over many further k-points): 1.8 min on 16 vCPUs (AMD EPYC)."]}}